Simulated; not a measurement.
{"formula": "YTeO3(NO3)", "space_group": "Cmce", "property": "lattice thermal conductivity", "of": {"temperature_K": 600}, "method": {"name": "the phonons' Boltzmann equation with three-phonon, four-phonon and isotope scattering, and wave-like tunnelling between branches, on forces from r²SCAN+rVV10", "program": "The DFT code, phono3py 4.13 and FourPhonon 1.3, with our own scripts for the force constants", "known_error": "In our tests near 300 K, some in PBEsol, crystals that were too anharmonic for this method or had imaginary modes came out at 0.3 to 4 times the measured value."}, "notes": ["The crystal is taken as perfectly ordered, and any mixing of its elements on one kind of site, as in a solid solution, would usually lower the conductivity, and greatly if their masses differ widely.", "An element's sites are numbered in the order in which the structure lists them.", "Wavevectors q are in the reciprocal axes of the conventional cell. After ≡ comes the shortest equivalent one.", "The values leave out spin–orbit coupling.", "The remaining notes are on the crystal's structure and ground state.", "The gap in r²SCAN+rVV10 is typically 20 to 30% too narrow, by our tests."], "caution": "Some of these results are doubtful; see the notes after them.", "structure": {"cell": {"a": 7.671, "b": 15.312, "c": 8.726}, "sites": [["Y", "8f", 0, 0.227, 0.0066], ["N", "8f", 0, 0.1015, 0.2616], ["Te", "8e", 0.25, 0.3952, 0.25], ["O", "8f", 0, 0.053, 0.3714], ["O", "8f", 0, 0.0761, 0.1249], ["O", "8f", 0, 0.1335, 0.8044], ["O", "8f", 0, 0.1859, 0.2783], ["O", "16g", 0.219, 0.1817, 0.5819]], "relaxed_in": "r²SCAN+rVV10", "starting_structure": "a calculated one from the Open Quantum Materials Database"}, "values": {"conductivity_W_per_m_K": null}, "ground_state": {"method": "r²SCAN+rVV10", "program": "dft", "energy_above_hull_meV_per_atom": 20, "magnetic_order": "none"}, "notes_on_the_results": {"notes": ["The conductivity isn't settled, since the calculation gives its phonons a mean width of 37.1% of their frequencies, counting none as over 100%, which is too wide for the method, whose limit is 8%. That width may be the method's error, since the crystal has stiff bonds, with phonons up to 1557 cm⁻¹, and where such bonds swing, as in a molecular ion, this method can overstate four-phonon scattering. Without four-phonon scattering, whose calculated rates are unsure once they are so high, the mean width would be 4.3%. The fitted force constants give no imaginary phonon.", "Much of the heat would pass by tunnelling between modes, which this method overestimates in a crystal of weakly bound layers, chains or molecules. The solution itself came to 1.15 W/(m K), as a mean over directions. That and the figures below may be far off, and count as no values. In our tests, crystals that were too anharmonic mostly came out at 0.4 to 0.9 times their measured conductivities, but CuI at 4 times. The force constants were fitted to the forces in 40 randomly displaced supercells, with Born charges found by perturbation theory with r²SCAN.", "By direction, the solution came to 1.16 W/(m K) along a, 0.87 along b and 1.43 along c. The lowest isn't settled, since much of it is tunnelling between modes, which this method overestimates across weakly bound layers or chains.", "The heat capacity is 2.54 MJ/(m³ K). In displacements as large as classical thermal motion's, the cubic forces are 20% of the harmonic ones. The strongest bonds set that figure, which says little of a loosely held atom. Over all the modes, most of which carry little heat, the phonons' widths are on average 37.1% of their frequencies, and would be 4.3% without four-phonon scattering. Four-phonon collisions make 27% of the scattering of those that carry the heat.", "Half of the heat is carried by phonons below 377 cm⁻¹, and nine tenths below 600, in a spectrum that reaches 1557 and whose widest gap runs from 801 to 1039. Half is carried by free paths of over 0.89 nm, in modes that hold 3.0% of the heat capacity. Half is carried by phonons that are faster than 2.8 km/s, and half by those that live longer than 0.25 ps. These medians follow whichever modes still carry the heat, so more scattering can raise them.", "By frequency, in steps of 100 cm⁻¹ from zero, the shares of the heat are 17, 7, 11, 25, 24, 6 and 8%, with 2% above 700. By branch, counted from the lowest at each wavevector, the first 6 carry 5, 5, 6, 0, 0 and 0%, and the other 102 together 84%.", "These are the 8 modes with the largest shares of the heat on this mesh of 150 wavevectors, each with its number of equivalent wavevectors, its frequency, speed and lifetime, and their joint share: branch 1 at q = (0, 0, 1/5), ×2, 18 cm⁻¹, 2.2 km/s, 8.6 ps, 2.4%; branch 3 at q = (0, 0, 1/5), ×2, 30 cm⁻¹, 3.5 km/s, 2.7 ps, 1.9%; branch 3 at q = (0, 1/3, 0), ×2, 23 cm⁻¹, 3.0 km/s, 3.8 ps, 1.8%; branch 2 at q = (0, 0, 1/5), ×2, 22 cm⁻¹, 2.9 km/s, 3.3 ps, 1.6%; branch 66 at q = (1/5, 1/3, 1/5), ×8, 419 cm⁻¹, 6.6 km/s, 0.25 ps, 1.4%; branch 66 at q = (2/5, 1/3, 2/5), ×8, 433 cm⁻¹, 6.0 km/s, 0.28 ps, 1.3%; branch 68 at q = (1/5, 1/3, 0), ×4, 467 cm⁻¹, 8.6 km/s, 0.26 ps, 1.3%; branch 66 at q = (2/5, 2/3, 2/5), ×8, 430 cm⁻¹, 5.8 km/s, 0.27 ps, 1.2%. The modes nearest Γ also stand for the longer waves that the mesh misses, so their shares, and those of the lowest frequencies, depend on the mesh. The four-phonon rates are sampled at random, so the lifetime and share of a mode that is scattered mostly that way can be far off.", "It would be 61% higher without four-phonon scattering, the same with one isotope of each element, and the same by relaxation times. The rise without four-phonon scattering is more than those collisions' share suggests, partly since it rests on modes with little other scattering, which are sampled coarsely. Tunnelling between modes gives 71% of it, or 0.82 W/(m K), which is left out of the shares of the heat above. In grains of 100 nm, whose walls scatter every phonon, it is 1.15 W/(m K), or 100% as much. That includes 0.82 W/(m K) of tunnelling, which was calculated again with the walls' scattering added to the modes' widths. Of the heat in those grains, tunnelling aside, half is carried below 379 cm⁻¹ and nine tenths below 601, and the lowest three branches carry 15%. Tunnelling isn't calculated again for the mean values without four-phonon scattering and with one isotope of each element, but is held at 0.82 W/(m K).", "By the fitted force constants, the lowest optical mode at Γ is 58 cm⁻¹, with 42% of its kinetic energy on Y, 32% on O (11% on O5) and 20% on Te; and the lowest mode of the waves that double the cell, at the zone-boundary point q = (1, 0, 0) ≡ (0, 1, 0), is 23 cm⁻¹, moving the atoms mostly along a, with 46% of its kinetic energy on Te, 30% on Y and 24% on O. Under 40 cm⁻¹ the fit can be off by tens of cm⁻¹, and can hide a weak instability. A mode can be low because its atoms are heavy, so these shares needn't show which atom is held most loosely.", "At 600 K its phonons are strongly damped. Heat then also shifts their frequencies, which is left out, and can change the value by a third or more. The widths and the four-phonon share may be too high, and the conductivity too low, since the crystal has stiff bonds, with phonons up to 1557 cm⁻¹, and where such bonds swing, as in a molecular ion, this method can overstate four-phonon scattering.", "A separate calculation of its harmonic spectrum, by frozen waves, found no imaginary mode at its own wavevectors."]}, "run_times": {"this_property": ["Drawing of randomly displaced supercells: 2 s on 4 vCPUs (AMD EPYC).", "r²SCAN+rVV10 single point, 44 runs: from 10 s (108 atoms, 2 k-points) to 43 s (180 atoms, 4 k-points) on 16 vCPUs (AMD EPYC), summing to 15 min.", "r²SCAN DFPT permittivity and Born charges with their ground state (36 atoms, 3×3×3 k-mesh, further k-points of its own for the field's response): 38 s on 16 vCPUs (AMD EPYC).", "phono3py and FourPhonon, phonon Boltzmann transport with three-phonon scattering and randomly sampled four-phonon processes, after a fit of force constants to given forces (36 atoms, 150 three-phonon q-points): 6.9 min on 16 vCPUs (AMD EPYC).", "Together these used 6.0 vCPU-hours."]}}